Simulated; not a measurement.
{"material": "amorphous SiO₂/largely crystalline HfO₂ with an oxide layer of 75% Sr and 25% Nd", "family": "dipole layers between amorphous silica and largely crystalline hafnia", "design": {"dopant": "Nd", "codopant": "Sr", "share": 75}, "added_cations_1e14_per_cm2": {"Nd": 1.81, "Sr": 5.44}, "method": "Learned potentials made this structure. NEP89 quenched the two films, and PET-MAD relaxed them, and then, with every mass set to 25 u, melted the middle of the stack at 5000 K, held it at 3200 K for 4.5 ps, cooled it to 1400 K in 9 ps and then to 100 K, and relaxed it. r²SCAN in our DFT code at 500 eV (PAW, Γ point, dipole correction) then relaxed it for up to 12 steps, towards 0.12 eV/Å. Atoms tagged 0 stayed where the potentials put them, and those tagged 2 moved as one body. The undoped stacks' and crystalline oxides' values were calculated beforehand in our DFT code, with the same PAW files. A threshold shift is the vacuum step of a blank, which is the same stack with a layer of HfO₂, less this stack's. The learned potential is poor for open 4f shells, so it melted La in place of Nd, and only the DFT relaxation tells the two apart. There Nd is trivalent, with its 4f electrons held in the core, so their levels are left out of the gap.", "check_against_measurements": "This method missed its check: for six elements, differences between mean shifts were 0.32 V off, where 0.25 was allowed and predicting no change gives 0.44. That supports a large change's direction, and not its size. The other quantities are unchecked. No measured shift was compared for Nd. Measured with Sr alone, in other stacks: the most negative of five caps of unknown dose (Kirsch et al., Applied Physics Letters, 2008), whose shifts were 0.25 to 0.6 V in size (Sivasubramani et al., VLSI Symposium 2007).", "limits": "There is no silicon channel, gate metal or fixed charge, and the layer was put at the interface by hand. The potentials have no explicit long-range electrostatics. PET-MAD's energies favour large dipoles more than r²SCAN's do, so it probably exaggerates differences between layers. The slab's free faces can set its gap. The melt's height is fixed by an assumed volume for each oxide, which the added thickness mostly repeats.", "note": "This is one small glass. Its step scatters from glass to glass by 0.6 to 1.2 V, depending on the layer, so only the mean of many is a prediction. A state's shares are as our DFT code divides it among the atoms, and another division would give other shares.", "caution": "Some of these results are doubtful; see the notes after them.", "zero_of_the_shifts": "The blank only adds HfO₂ to HfO₂, which should shift nothing, yet its vacuum step lies 0.26 ± 0.05 V from that of the stack with no layer, for an unknown cause. So the zero of these shifts is unsure by about that much, and those from the blank were mostly more negative than the measured ones.", "threshold_shift_of_all_cells_V": {"mean": -0.955, "standard_error": 0.083, "cells": 128, "mean_from_the_stack_with_no_layer": -0.69}, "r2SCAN": {"vacuum_step_hafnia_less_silica_eV": -2.931, "slab_gap_eV": 2.683, "highest_filled_state_shares": {"O": 0.95, "Si": 0.04, "Hf": 0.0, "Sr": 0.01, "Nd": 0.0}, "lowest_empty_state_shares": {"O": 0.4, "Si": 0.0, "Hf": 0.6, "Sr": 0.0, "Nd": 0.0}, "threshold_shift_V": 1.924, "largest_force_left_eV_per_angstrom": 0.083, "dopants": {"Nd": {"effective_coordination_number": 4.75, "oxygen_bond_angstrom": 2.347, "share_of_its_oxygens_on_Si": 0.36, "share_of_its_oxygens_on_Hf": 0.73}, "Sr": {"effective_coordination_number": 4.79, "oxygen_bond_angstrom": 2.481, "share_of_its_oxygens_on_Si": 0.48, "share_of_its_oxygens_on_Hf": 0.56}}, "Si_O_Si_bridges": 44, "oxygens_on_one_Si": 9, "O_O_bonds": 0}, "structure_from_the_learned_potentials": {"cell_angstrom": [10.5, 10.5, 29.0], "elements": "O Si O Si O O O O O O Si O Si O O O O Si O Si O O O Si O O Si O O O O Si Si Si O O Si O Si O O O O O O O Si Si Si O Si O Si Si O Si O O O O Si O Si Si O O O O O O Si O O Hf O O Hf Hf Hf Hf O Hf O O Hf O Hf Hf Hf Hf O Hf O O O Hf O O Hf Hf O O O O O O O O O O O Hf Hf O O O O O Hf O Hf Hf O Hf Hf O O O Hf O O O O O O O Hf O O O O O O O Sr Sr O Sr Sr Sr O O Sr O O O Nd O O O Nd", "tags": "01110011101001001010010001100110000011100011000111010000011110111111101121121222211212222111122112211222212212121121222121121112222112111112121111111111111111111", "positions_angstrom": [[3.092, 1.121, 7.462], [1.34, 10.05, 13.205], [5.573, 5.797, 9.133], [5.592, 8.719, 10.686], [2.183, 6.984, 5.671], [3.866, 6.94, 7.712], [1.842, 2.292, 9.404], [7.926, 0.773, 12.524], [3.091, 0.96, 11.252], [9.058, 6.115, 8.38], [2.787, 9.92, 10.675], [5.565, 9.463, 7.304], [1.804, 0.98, 8.428], [9.682, 8.612, 9.108], [3.583, 2.873, 5.648], [0.832, 9.074, 6.31], [9.398, 2.811, 10.462], [8.568, 6.41, 6.87], [1.82, 10.182, 9.401], [7.041, 9.083, 7.866], [3.903, 4.361, 7.945], [0.634, 8.972, 14.231], [1.005, 6.893, 7.983], [4.42, 4.039, 6.431], [9.868, 6.897, 5.98], [5.619, 7.181, 11.126], [9.189, 1.095, 13.358], [9.535, 0.22, 5.302], [8.294, 2.97, 7.931], [1.148, 2.999, 11.802], [4.051, 9.1, 10.16], [8.001, 0.454, 5.834], [0.483, 0.132, 6.036], [3.167, 1.306, 5.857], [6.786, 10.088, 5.096], [8.024, 4.979, 6.247], [3.951, 4.963, 11.668], [0.079, 6.452, 10.4], [9.419, 6.332, 11.494], [7.524, 7.674, 7.112], [7.779, 2.079, 5.656], [0.487, 0.898, 7.483], [6.76, 8.948, 9.458], [9.614, 7.611, 12.506], [7.997, 10.326, 7.363], [5.934, 3.531, 6.638], [3.774, 6.914, 6.067], [7.964, 2.992, 9.542], [2.38, 2.426, 10.924], [1.978, 9.264, 11.93], [7.532, 3.424, 6.579], [7.87, 6.444, 11.13], [3.947, 5.738, 8.818], [5.308, 9.598, 5.707], [4.627, 8.132, 5.356], [0.841, 7.464, 6.459], [4.285, 0.281, 5.29], [7.116, 1.694, 9.897], [5.929, 9.78, 11.787], [0.034, 0.388, 12.675], [10.07, 3.381, 11.822], [4.343, 5.45, 5.603], [10.208, 7.136, 8.974], [6.466, 5.739, 10.51], [7.358, 4.371, 10.029], [8.922, 7.936, 15.123], [3.633, 3.358, 11.327], [3.278, 5.668, 10.311], [9.719, 4.907, 12.209], [1.712, 0.873, 5.225], [10.116, 7.714, 14.011], [9.545, 2.708, 13.24], [3.757, 3.093, 21.897], [8.432, 10.069, 19.661], [8.146, 3.342, 17.814], [8.957, 8.34, 23.852], [1.536, 4.776, 18.581], [10.254, 3.088, 23.48], [2.343, 8.341, 22.379], [5.006, 3.089, 23.481], [6.478, 10.089, 22.089], [6.617, 4.905, 17.38], [7.695, 1.404, 20.241], [9.006, 6.588, 21.894], [1.23, 8.028, 18.704], [8.957, 1.342, 23.851], [10.254, 6.588, 23.479], [10.255, 10.088, 23.48], [7.591, 1.339, 22.376], [1.231, 1.48, 18.567], [2.506, 8.278, 20.313], [4.046, 2.937, 19.716], [8.054, 4.851, 20.203], [9.006, 10.088, 21.894], [3.708, 8.342, 23.855], [9.687, 6.276, 16.303], [4.544, 0.269, 16.552], [3.708, 4.846, 23.856], [2.342, 4.842, 22.38], [4.09, 6.728, 19.724], [2.186, 9.981, 18.322], [0.898, 4.839, 23.902], [3.708, 1.342, 23.854], [8.958, 4.841, 23.852], [1.229, 6.591, 22.091], [0.692, 4.926, 16.758], [9.008, 3.089, 21.893], [6.151, 8.338, 23.9], [3.318, 8.405, 15.949], [6.479, 3.088, 22.091], [9.856, 0.88, 18.886], [5.005, 10.088, 23.481], [2.811, 10.237, 16.052], [7.655, 9.983, 17.828], [6.15, 1.339, 23.902], [2.402, 0.297, 14.136], [1.229, 3.089, 22.092], [1.229, 10.091, 22.092], [7.592, 4.839, 22.376], [1.042, 1.051, 16.623], [2.341, 1.34, 22.38], [8.81, 6.724, 19.736], [5.592, 6.162, 18.69], [7.591, 8.34, 22.376], [3.711, 10.098, 19.794], [0.255, 3.289, 19.202], [2.935, 4.823, 20.188], [3.757, 10.09, 21.896], [5.005, 6.588, 23.48], [6.478, 6.589, 22.089], [3.758, 6.592, 21.896], [8.267, 6.421, 17.822], [8.422, 5.024, 15.479], [0.9, 8.339, 23.904], [2.646, 3.029, 18.21], [2.425, 1.34, 20.257], [8.796, 3.018, 19.634], [7.615, 8.276, 20.281], [0.26, 6.218, 19.323], [0.9, 1.338, 23.904], [2.679, 6.54, 18.232], [6.15, 4.838, 23.902], [4.827, 8.592, 19.282], [5.479, 3.627, 18.626], [6.242, 1.646, 17.334], [2.684, 6.292, 15.198], [5.616, 4.824, 11.701], [9.853, 3.072, 15.722], [5.658, 8.398, 17.011], [8.692, 10.327, 10.376], [0.348, 6.386, 14.533], [9.937, 8.667, 19.339], [5.729, 1.533, 11.778], [9.054, 0.884, 14.957], [5.852, 6.26, 15.958], [6.087, 3.673, 15.833], [9.628, 9.866, 16.516], [0.443, 7.925, 16.897], [4.9, 1.123, 19.462], [3.589, 5.415, 13.152], [6.443, 5.165, 14.175]]}, "structure_after_r2SCAN": {"cell_angstrom": [10.5, 10.5, 29.0], "elements": "O Si O Si O O O O O O Si O Si O O O O Si O Si O O O Si O O Si O O O O Si Si Si O O Si O Si O O O O O O O Si Si Si O Si O Si Si O Si O O O O Si O Si Si O O O O O O Si O O Hf O O Hf Hf Hf Hf O Hf O O Hf O Hf Hf Hf Hf O Hf O O O Hf O O Hf Hf O O O O O O O O O O O Hf Hf O O O O O Hf O Hf Hf O Hf Hf O O O Hf O O O O O O O Hf O O O O O O O Sr Sr O Sr Sr Sr O O Sr O O O Nd O O O Nd", "tags": "01110011101001001010010001100110000011100011000111010000011110111111101121121222211212222111122112211222212212121121222121121112222112111112121111111111111111111", "positions_angstrom": [[3.092, 1.121, 7.462], [1.299, 10.037, 13.161], [5.575, 5.782, 9.135], [5.611, 8.691, 10.703], [2.183, 6.984, 5.671], [3.866, 6.94, 7.712], [1.826, 2.284, 9.412], [7.871, 0.876, 12.514], [3.064, 0.935, 11.254], [9.058, 6.115, 8.38], [2.779, 9.896, 10.662], [5.565, 9.463, 7.304], [1.804, 0.98, 8.428], [9.7, 8.588, 9.173], [3.583, 2.873, 5.648], [0.832, 9.074, 6.31], [9.4, 2.803, 10.482], [8.568, 6.41, 6.87], [1.837, 10.166, 9.377], [7.041, 9.083, 7.866], [3.903, 4.361, 7.945], [0.602, 8.98, 14.226], [1.005, 6.893, 7.983], [4.42, 4.039, 6.431], [9.868, 6.897, 5.98], [5.642, 7.149, 11.133], [9.156, 1.092, 13.346], [9.535, 0.22, 5.302], [8.294, 2.97, 7.931], [1.165, 2.991, 11.816], [4.062, 9.077, 10.197], [8.001, 0.454, 5.834], [0.483, 0.132, 6.036], [3.167, 1.306, 5.857], [6.786, 10.088, 5.096], [8.024, 4.979, 6.247], [3.978, 4.924, 11.655], [0.101, 6.397, 10.392], [9.435, 6.301, 11.48], [7.524, 7.674, 7.112], [7.779, 2.079, 5.656], [0.487, 0.898, 7.483], [6.758, 8.94, 9.463], [9.616, 7.594, 12.484], [7.997, 10.326, 7.363], [5.934, 3.531, 6.638], [3.774, 6.914, 6.067], [7.974, 2.967, 9.536], [2.38, 2.408, 10.921], [1.931, 9.238, 11.897], [7.532, 3.424, 6.579], [7.894, 6.409, 11.102], [3.947, 5.738, 8.818], [5.308, 9.598, 5.707], [4.627, 8.132, 5.356], [0.841, 7.464, 6.459], [4.285, 0.281, 5.29], [7.146, 1.649, 9.858], [5.954, 9.726, 11.828], [-0.023, 0.354, 12.64], [10.082, 3.368, 11.833], [4.343, 5.45, 5.603], [10.217, 7.118, 8.98], [6.482, 5.718, 10.499], [7.345, 4.329, 10.032], [8.924, 7.904, 15.107], [3.649, 3.329, 11.31], [3.292, 5.657, 10.327], [9.728, 4.891, 12.229], [1.712, 0.873, 5.225], [10.115, 7.698, 13.986], [9.59, 2.689, 13.266], [3.83, 2.978, 21.83], [8.466, 9.948, 19.577], [8.171, 3.243, 17.754], [9.03, 8.224, 23.784], [1.557, 4.676, 18.504], [10.327, 2.973, 23.412], [2.416, 8.226, 22.311], [5.079, 2.974, 23.414], [6.551, 9.974, 22.022], [6.629, 4.82, 17.257], [7.749, 1.286, 20.183], [9.08, 6.473, 21.826], [1.265, 7.934, 18.638], [9.03, 1.226, 23.784], [10.327, 6.473, 23.412], [10.328, 9.973, 23.413], [7.664, 1.224, 22.308], [1.258, 1.367, 18.501], [2.556, 8.177, 20.248], [4.078, 2.831, 19.611], [8.112, 4.734, 20.156], [9.079, 9.972, 21.827], [3.781, 8.227, 23.787], [9.681, 6.222, 16.238], [4.544, 0.196, 16.478], [3.781, 4.73, 23.788], [2.415, 4.727, 22.312], [4.124, 6.626, 19.63], [2.223, 9.881, 18.258], [0.971, 4.724, 23.834], [3.781, 1.227, 23.787], [9.031, 4.725, 23.785], [1.302, 6.476, 22.023], [0.675, 4.856, 16.71], [9.081, 2.974, 21.826], [6.224, 8.223, 23.832], [3.312, 8.337, 15.88], [6.552, 2.973, 22.023], [9.886, 0.757, 18.8], [5.078, 9.973, 23.413], [2.812, 10.167, 15.97], [7.704, 9.862, 17.747], [6.223, 1.223, 23.835], [2.382, 0.278, 14.075], [1.302, 2.974, 22.025], [1.302, 9.976, 22.024], [7.665, 4.724, 22.309], [1.03, 0.913, 16.572], [2.414, 1.225, 22.312], [8.862, 6.616, 19.673], [5.624, 6.03, 18.636], [7.664, 8.224, 22.309], [3.757, 9.99, 19.709], [0.278, 3.18, 19.123], [2.978, 4.711, 20.111], [3.83, 9.975, 21.828], [5.078, 6.473, 23.412], [6.551, 6.473, 22.022], [3.83, 6.477, 21.828], [8.286, 6.315, 17.78], [8.371, 4.995, 15.436], [0.973, 8.224, 23.836], [2.659, 2.921, 18.125], [2.458, 1.222, 20.188], [8.829, 2.907, 19.561], [7.655, 8.162, 20.222], [0.31, 6.115, 19.278], [0.973, 1.223, 23.836], [2.705, 6.432, 18.144], [6.223, 4.723, 23.834], [4.84, 8.483, 19.138], [5.487, 3.513, 18.501], [6.284, 1.536, 17.208], [2.719, 6.196, 15.187], [5.642, 4.793, 11.702], [9.808, 3.0, 15.735], [5.675, 8.34, 16.84], [8.688, 10.306, 10.397], [0.359, 6.371, 14.497], [9.983, 8.553, 19.322], [5.695, 1.499, 11.664], [9.03, 0.828, 14.942], [5.768, 6.142, 15.898], [6.12, 3.528, 15.734], [9.651, 9.809, 16.458], [0.437, 7.872, 16.865], [4.932, 1.021, 19.379], [3.672, 5.329, 13.172], [6.351, 5.027, 14.099]]}, "notes_on_the_results": {"known_limit": "Where our DFT code holds a lanthanide's 4f shell in the core, it uses pslibrary's PAW files with an added f projector. That projector was set by agreement with VASP, so a repeat in VASP isn't wholly independent. "}, "run_times": ["melt and quench of 2 cells with the learned potential PET-MAD, 64 runs (161 atoms): 1,930 to 5,712 s each on 4 vCPUs (AMD EPYC, Intel Xeon).", "r²SCAN relaxation in our DFT code, 128 runs (161 atoms): 146 to 1,354 s each on 16 vCPUs (AMD EPYC, Intel Xeon).", "HSE06 single point in our DFT code, 4 runs (161 atoms): 535 to 1,103 s each on 16 vCPUs (AMD EPYC, Intel Xeon)."]}